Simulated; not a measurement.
{"formula": "V12RhAl3", "space_group": "Pmmm", "property": "Bader charges", "method": {"name": "r²SCAN, with Bader's analysis of the density", "program": "our DFT code", "known_error": "In our tests on over 100 crystals, our DFT code's and VASP's mean charges of an element differed by 0.01 e in the median, and by about 0.3 e at most, in perchlorates, where our DFT code's match a calculation with all the electrons."}, "notes": ["Sites are numbered by element in the order of the structure's list, and are given only where an element's atoms differ by 0.05 e or more.", "A Bader charge is not an oxidation state: in a salt it's usually smaller, and in an alloy it also counts how the atoms share the space.", "Our own script averages the atoms' charges, and gives any maximum of the density on a bond between two like atoms of a non-metal or metalloid to those atoms.", "Electrons between the atoms, as in an electride, count as an atom's unless the density has a maximum there."], "caution": "The crystal's structure or ground state is in some doubt; see the notes after the results.", "structure": {"cell": {"a": 4.765, "b": 4.746, "c": 9.586}, "sites": [["V", "2m", 0, 0.2513, 0], ["V", "2n", 0, 0.2433, 0.5], ["V", "2s", 0.5, 0, 0.1183], ["V", "2s", 0.5, 0, 0.3676], ["V", "4x", 0.2547, 0.5, 0.2477], ["Rh", "1f", 0.5, 0.5, 0], ["Al", "1h", 0.5, 0.5, 0.5], ["Al", "2q", 0, 0, 0.25]], "relaxed_in": "r²SCAN", "starting_structure": "a calculated one from the Alexandria database"}, "values": {"mean_charges_e": {"V": 0.26, "Rh": -2.0, "Al": -0.39}, "charges_of_unlike_sites_e": {"V1": 0.35, "V2": 0.15, "V3": 0.39, "V4": 0.17, "V5": 0.26, "Al1": -0.45, "Al2": -0.35}, "mean_basin_volumes_Å3": {"V": 12.7, "Rh": 20.3, "Al": 14.6}}, "ground_state": {"method": "r²SCAN", "program": "our DFT code", "energy_above_hull_meV_per_atom": 70, "magnetic_order": "antiferromagnetic", "kind_of_order_is_decided_in_this_method": false}, "notes_on_the_results": {"notes": ["The remaining notes are on the crystal's structure and ground state.", "The magnetic order is undecided, since the lowest states are too close to rank with confidence. DFT often gives a metal weak moments that the real one lacks, so this one's may not be real."]}, "run_times": {"this_property": ["Our DFT code, r²SCAN single point with Bader charges (16 atoms, 448 k-points, spin-polarised): 3.0 min on 16 vCPUs (AMD EPYC)."]}}